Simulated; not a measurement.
{"material": "amorphous B₁O₀.₃₃N₀.₇₈ on Ge", "family": "amorphous insulators on silicon, germanium and other cubic channels", "design": {"channel": "Ge", "host": "B", "guest": null, "share": 0.5, "nitrogen": 0.7}, "what": "one periodic stack of amorphous B₁O₀.₃₃N₀.₇₈ and Ge(001), with two interfaces", "formula": "B89Ge88N77O34", "method": "A stack is periodic, with two abrupt interfaces on Ge(001), and has no native oxide, interlayer, hydrogen or fixed charge. The insulator has just enough extra anions to take the electrons of the faces' cut bonds. The insulator was melted and quenched between the faces by the learned potential PET-MAD, with every mass set to 25 u, under restraints that keep the channel whole, its back bonds free of anions, the anions apart and the film unpolarised. Then r²SCAN relaxed it for up to about eight steps at one k-point, with the channel's inner planes held, and lined up the two sides by the potentials at their atoms. The insulator's edges are medians over 6 cells of the glass alone, which PET-MAD quenched and r²SCAN relaxed. They are from PBE0 with 1/ε∞ of exact exchange, in one snapshot of PET-MAD's zero-point and 300 K vibrations. The channel's edges are HSE06's at r²SCAN's lattice, with the valence edge raised as spin–orbit coupling raises r²SCAN's. The code is our DFT code, but for the channel's lattice and spin–orbit shift and the glass's ε∞, which are VASP's.", "check_against_measurements": {"summary": "This method failed its check, against internal photoemission from one group on 12 channels and photoemission from seven groups on silicon. Between channels, a change in the insulator's conduction edge over the channel's valence edge was 0.68 eV off (root mean square), where 0.5 was allowed and predicting no change gives 0.70. A change of insulator was 0.69 eV off for electrons, against 0.64, and 0.87 for holes, against 0.92. Without silica, both were about twice as far off as predicting no change. Against internal photoemission, the conduction edges of insulators other than silica lay 0.5 eV too low on silicon, on average, and 0.5 eV too high on germanium. Barriers for holes were 0.7 eV too high on average, and Al₂O₃'s and HfO₂'s on silicon 0.9 to 2.3 eV too high. Nine of the alloy channels weren't compared, SiGe among them. The channel's gap, which the barrier for electrons subtracts, is unchecked, as are the density, the permittivity and the bonds.", "properties": {}}, "caveats": ["The potential feels no long-range field, and it sets where the ions near the interface end up, and so the interface's dipole. Melting eight pairs again in r²SCAN moved their mean barriers by up to 0.7 eV, and the standard errors leave that out.", "A stack has a gap if r²SCAN gives it over 0.3 eV at its one k-point. The others are averaged in, and the mean is unsound if they are the majority.", "By our own rule, a cell is partly crystallised if its cations' strongest Bragg peak is over half a perfect crystal's. Glassy ones have 0.15 to 0.4 of it, and some lie between.", "The hybrid's gaps of these glasses can miss those of real films by about 2 eV either way. Silica's is 9.9 eV against a measured 8.9 (Afanas'ev and Stesmans, 2000)."], "this_stack": {"electron_barrier_ev": null, "hole_barrier_ev": null, "r2scan_gap_at_one_k_point_ev": 0.015}, "mean_of_all_stacks": {"electron_barrier_ev": null, "hole_barrier_ev": null, "percent_with_a_gap": 0.0}, "partly_crystallised": false, "strongest_bragg_peak_of_the_cations": 0.111, "mean_atom_of_the_channel_faces": {"bonds_to_insulator_anions": 1.375, "bonds_to_insulator_cations": 0.062, "bonds_along_the_face": 0.375, "share_with_under_four_bonds": 0.25}, "largest_force_left_ev_angstrom": 1.596, "quench_ps": 13.8, "structure_from_learned_potential": {"lattice_angstrom": [[11.361, 0.0, 0.0], [0.0, 11.361, 0.0], [0.0, 0.0, 34.697]], "sites_fractional": [["Ge", 0.9674, 0.96, 0.4034], ["Ge", 0.2626, 0.2289, 0.3963], ["Ge", 0.044, 0.4893, 0.4057], ["Ge", 0.2911, 0.8115, 0.4046], ["Ge", 0.4691, 0.9523, 0.4184], ["Ge", 0.7633, 0.2725, 0.4072], ["Ge", 0.4497, 0.4608, 0.4141], ["Ge", 0.8034, 0.7917, 0.4042], ["Ge", 0.1357, 0.3607, 0.3597], ["Ge", 0.3962, 0.0946, 0.3658], ["Ge", 0.1273, 0.8776, 0.3637], ["Ge", 0.3709, 0.627, 0.3713], ["Ge", 0.6108, 0.3772, 0.3711], ["Ge", 0.871, 0.1218, 0.3688], ["Ge", 0.6238, 0.8726, 0.3714], ["Ge", 0.8901, 0.62, 0.3712], ["Ge", 0.9946, 0.244, 0.326], ["Ge", 0.2507, 0.0019, 0.3245], ["Ge", 0.0023, 0.7451, 0.3266], ["Ge", 0.2543, 0.5042, 0.3263], ["Ge", 0.5009, 0.2455, 0.3278], ["Ge", 0.7431, 0.9995, 0.3281], ["Ge", 0.5034, 0.7441, 0.329], ["Ge", 0.7498, 0.5008, 0.3306], ["Ge", 0.125, 0.125, 0.2865], ["Ge", 0.375, 0.375, 0.2865], ["Ge", 0.125, 0.625, 0.2865], ["Ge", 0.375, 0.875, 0.2865], ["Ge", 0.625, 0.125, 0.2865], ["Ge", 0.875, 0.375, 0.2865], ["Ge", 0.625, 0.625, 0.2865], ["Ge", 0.875, 0.875, 0.2865], ["Ge", 0.0, 0.0, 0.2456], ["Ge", 0.25, 0.25, 0.2456], ["Ge", 0.0, 0.5, 0.2456], ["Ge", 0.25, 0.75, 0.2456], ["Ge", 0.5, 0.0, 0.2456], ["Ge", 0.75, 0.25, 0.2456], ["Ge", 0.5, 0.5, 0.2456], ["Ge", 0.75, 0.75, 0.2456], ["Ge", 0.125, 0.375, 0.2046], ["Ge", 0.375, 0.125, 0.2046], ["Ge", 0.125, 0.875, 0.2046], ["Ge", 0.375, 0.625, 0.2046], ["Ge", 0.625, 0.375, 0.2046], ["Ge", 0.875, 0.125, 0.2046], ["Ge", 0.625, 0.875, 0.2046], ["Ge", 0.875, 0.625, 0.2046], ["Ge", 0.0, 0.25, 0.1637], ["Ge", 0.25, 0.0, 0.1637], ["Ge", 0.0, 0.75, 0.1637], ["Ge", 0.25, 0.5, 0.1637], ["Ge", 0.5, 0.25, 0.1637], ["Ge", 0.75, 0.0, 0.1637], ["Ge", 0.5, 0.75, 0.1637], ["Ge", 0.75, 0.5, 0.1637], ["Ge", 0.125, 0.125, 0.1228], ["Ge", 0.375, 0.375, 0.1228], ["Ge", 0.125, 0.625, 0.1228], ["Ge", 0.375, 0.875, 0.1228], ["Ge", 0.625, 0.125, 0.1228], ["Ge", 0.875, 0.375, 0.1228], ["Ge", 0.625, 0.625, 0.1228], ["Ge", 0.875, 0.875, 0.1228], ["Ge", 0.0008, 0.0015, 0.0814], ["Ge", 0.2537, 0.2482, 0.0785], ["Ge", 0.0022, 0.5069, 0.0808], ["Ge", 0.2569, 0.7453, 0.0834], ["Ge", 0.4968, 0.0075, 0.0815], ["Ge", 0.7432, 0.2575, 0.0849], ["Ge", 0.5034, 0.499, 0.0798], ["Ge", 0.7521, 0.7554, 0.0786], ["Ge", 0.1309, 0.3819, 0.0398], ["Ge", 0.3894, 0.1363, 0.0343], ["Ge", 0.1434, 0.8821, 0.0447], ["Ge", 0.3865, 0.6328, 0.0398], ["Ge", 0.6252, 0.3695, 0.0373], ["Ge", 0.8711, 0.1382, 0.0461], ["Ge", 0.6408, 0.9056, 0.0408], ["Ge", 0.8846, 0.6368, 0.0359], ["Ge", 0.9479, 0.3095, 0.0121], ["Ge", 0.2781, 0.9829, 0.999], ["Ge", 0.0556, 0.7427, 0.0003], ["Ge", 0.2503, 0.5127, 0.9983], ["Ge", 0.5428, 0.2215, 0.9892], ["Ge", 0.7217, 0.0755, 0.9998], ["Ge", 0.4997, 0.7937, 0.0041], ["Ge", 0.7955, 0.4664, 0.0024], ["B", 0.7476, 0.5273, 0.9175], ["N", 0.0561, 0.3269, 0.6986], ["B", 0.6545, 0.4994, 0.5356], ["N", 0.6206, 0.5645, 0.9258], ["O", 0.7886, 0.374, 0.621], ["B", 0.5535, 0.7346, 0.7974], ["N", 0.8126, 0.118, 0.6969], ["B", 0.1469, 0.0553, 0.4524], ["B", 0.0112, 0.5899, 0.83], ["B", 0.3505, 0.0675, 0.4886], ["N", 0.8191, 0.7726, 0.4533], ["N", 0.5391, 0.1464, 0.5684], ["B", 0.3563, 0.2828, 0.724], ["B", 0.2232, 0.7748, 0.558], ["O", 0.646, 0.7973, 0.6952], ["N", 0.0855, 0.9406, 0.8972], ["B", 0.2373, 0.5046, 0.6417], ["N", 0.0481, 0.107, 0.694], ["B", 0.3277, 0.7345, 0.7171], ["B", 0.9924, 0.9267, 0.7897], ["B", 0.9269, 0.064, 0.694], ["B", 0.1589, 0.6948, 0.9442], ["B", 0.6461, 0.0015, 0.8664], ["O", 0.2068, 0.5206, 0.8585], ["B", 0.4524, 0.4708, 0.5654], ["N", 0.0122, 0.5301, 0.6909], ["N", 0.2713, 0.3429, 0.8977], ["B", 0.2402, 0.5448, 0.5753], ["B", 0.1772, 0.9289, 0.508], ["N", 0.844, 0.9588, 0.4915], ["O", 0.4451, 0.6189, 0.9548], ["B", 0.6007, 0.883, 0.6736], ["B", 0.077, 0.2617, 0.8233], ["B", 0.4847, 0.6108, 0.6254], ["N", 0.8112, 0.4622, 0.9484], ["B", 0.6649, 0.136, 0.5657], ["B", 0.8826, 0.8051, 0.596], ["N", 0.1029, 0.8059, 0.952], ["B", 0.5143, 0.0044, 0.6459], ["B", 0.0943, 0.5502, 0.7231], ["B", 0.6164, 0.7096, 0.5074], ["B", 0.8887, 0.4674, 0.8702], ["N", 0.4952, 0.5, 0.463], ["N", 0.2467, 0.1257, 0.8915], ["B", 0.3713, 0.8053, 0.783], ["B", 0.2199, 0.4049, 0.8653], ["N", 0.5934, 0.4179, 0.6657], ["N", 0.6789, 0.0578, 0.5333], ["B", 0.2359, 0.2419, 0.8759], ["O", 0.9599, 0.1915, 0.6014], ["B", 0.0771, 0.1805, 0.5849], ["O", 0.3868, 0.3995, 0.7272], ["B", 0.2781, 0.3927, 0.5228], ["O", 0.8374, 0.756, 0.7148], ["B", 0.9014, 0.1701, 0.9459], ["N", 0.7373, 0.9878, 0.7842], ["O", 0.0173, 0.3959, 0.445], ["B", 0.2658, 0.7491, 0.4855], ["B", 0.3099, 0.0405, 0.8727], ["B", 0.0168, 0.0119, 0.5521], ["B", 0.0248, 0.7246, 0.761], ["B", 0.9195, 0.3626, 0.466], ["N", 0.9539, 0.0453, 0.7854], ["B", 0.4438, 0.6181, 0.4766], ["B", 0.7876, 0.8471, 0.4844], ["B", 0.0587, 0.319, 0.5241], ["O", 0.2423, 0.6508, 0.5609], ["N", 0.489, 0.8803, 0.6522], ["N", 0.5181, 0.71, 0.4847], ["N", 0.8095, 0.3456, 0.447], ["B", 0.3985, 0.7889, 0.6492], ["B", 0.5414, 0.0664, 0.5326], ["B", 0.5428, 0.4019, 0.8874], ["B", 0.7534, 0.716, 0.5432], ["B", 0.29, 0.3308, 0.9392], ["O", 0.4826, 0.2945, 0.6165], ["N", 0.5312, 0.6245, 0.7803], ["N", 0.2004, 0.0114, 0.953], ["B", 0.0499, 0.751, 0.8293], ["N", 0.1002, 0.0458, 0.5832], ["O", 0.4088, 0.7028, 0.6208], ["B", 0.5582, 0.3017, 0.8207], ["N", 0.0405, 0.8775, 0.8259], ["B", 0.6432, 0.3053, 0.682], ["N", 0.8928, 0.0515, 0.5531], ["N", 0.9384, 0.2809, 0.9604], ["O", 0.5998, 0.7499, 0.9654], ["O", 0.361, 0.1661, 0.4636], ["N", 0.0605, 0.6686, 0.861], ["O", 0.1533, 0.2729, 0.6013], ["O", 0.1768, 0.5517, 0.4255], ["N", 0.4478, 0.0347, 0.5099], ["B", 0.5207, 0.4011, 0.6304], ["B", 0.1447, 0.9442, 0.6055], ["B", 0.8617, 0.3996, 0.536], ["B", 0.1138, 0.2138, 0.7001], ["N", 0.1877, 0.4757, 0.7339], ["B", 0.9957, 0.8567, 0.6538], ["B", 0.226, 0.6342, 0.4482], ["O", 0.9205, 0.4234, 0.5698], ["B", 0.8258, 0.0645, 0.7789], ["N", 0.7054, 0.0392, 0.8946], ["B", 0.5617, 0.6511, 0.9479], ["B", 0.1596, 0.3608, 0.7213], ["B", 0.731, 0.7141, 0.7027], ["O", 0.9224, 0.8809, 0.6205], ["B", 0.8937, 0.3744, 0.9348], ["O", 0.1774, 0.9309, 0.7104], ["B", 0.9003, 0.3995, 0.608], ["O", 0.3249, 0.461, 0.5555], ["N", 0.8392, 0.1901, 0.7639], ["O", 0.4532, 0.2098, 0.7275], ["O", 0.2146, 0.6565, 0.9112], ["B", 0.1108, 0.3782, 0.6124], ["O", 0.6586, 0.7911, 0.7946], ["N", 0.9992, 0.3996, 0.6323], ["N", 0.6684, 0.622, 0.5363], ["B", 0.468, 0.9104, 0.8368], ["N", 0.5897, 0.9485, 0.8367], ["N", 0.9006, 0.1498, 0.9048], ["B", 0.7992, 0.0204, 0.5256], ["B", 0.7417, 0.2629, 0.6207], ["O", 0.5675, 0.625, 0.653], ["N", 0.03, 0.6702, 0.798], ["N", 0.1801, 0.4911, 0.6066], ["B", 0.5564, 0.2507, 0.7463], ["B", 0.8719, 0.1406, 0.5813], ["N", 0.0718, 0.6763, 0.7268], ["N", 0.3204, 0.806, 0.7502], ["B", 0.6261, 0.5417, 0.6741], ["N", 0.7954, 0.5386, 0.8812], ["N", 0.145, 0.6192, 0.9778], ["B", 0.0172, 0.6571, 0.6884], ["N", 0.7113, 0.795, 0.5127], ["B", 0.9386, 0.2453, 0.8807], ["B", 0.7087, 0.1042, 0.6712], ["O", 0.4508, 0.0908, 0.6296], ["B", 0.0119, 0.416, 0.6737], ["O", 0.9864, 0.2208, 0.8457], ["B", 0.9116, 0.8502, 0.7227], ["N", 0.2059, 0.7628, 0.4472], ["O", 0.7125, 0.5937, 0.6973], ["N", 0.5544, 0.3396, 0.8573], ["N", 0.1862, 0.3007, 0.8414], ["N", 0.9413, 0.3546, 0.5072], ["B", 0.2362, 0.1243, 0.9357], ["N", 0.8227, 0.0733, 0.9577], ["N", 0.2303, 0.0158, 0.4819], ["N", 0.3147, 0.6293, 0.4787], ["N", 0.3322, 0.4396, 0.958], ["N", 0.0525, 0.9494, 0.5182], ["B", 0.9601, 0.1694, 0.777], ["N", 0.4505, 0.8063, 0.8127], ["N", 0.2665, 0.2234, 0.9573], ["N", 0.6342, 0.0062, 0.6639], ["N", 0.9732, 0.843, 0.7592], ["N", 0.3514, 0.3351, 0.4249], ["N", 0.0296, 0.9977, 0.4505], ["N", 0.3673, 0.3537, 0.4981], ["N", 0.5316, 0.4716, 0.9197], ["B", 0.3589, 0.2835, 0.4631], ["N", 0.9504, 0.9293, 0.6907], ["N", 0.6627, 0.2656, 0.7214], ["B", 0.0592, 0.9227, 0.8626], ["B", 0.4525, 0.6121, 0.7538], ["N", 0.3026, 0.784, 0.6776], ["N", 0.2308, 0.2546, 0.7163], ["N", 0.8389, 0.7354, 0.5711], ["O", 0.1628, 0.1381, 0.424], ["N", 0.7566, 0.1855, 0.5879], ["N", 0.5284, 0.4556, 0.5339], ["B", 0.128, 0.9221, 0.9347], ["N", 0.1946, 0.8488, 0.5872], ["B", 0.8004, 0.0757, 0.9156], ["O", 0.0705, 0.2164, 0.5424], ["B", 0.1625, 0.6185, 0.8782], ["O", 0.3857, 0.8772, 0.9819], ["B", 0.4706, 0.4323, 0.4971], ["O", 0.9545, 0.4881, 0.8354], ["B", 0.6692, 0.9105, 0.8036], ["B", 0.9726, 0.9654, 0.486], ["B", 0.0882, 0.9861, 0.6895], ["O", 0.743, 0.4184, 0.5316], ["N", 0.376, 0.9703, 0.8544], ["B", 0.7748, 0.2003, 0.7285], ["N", 0.5594, 0.2685, 0.7858], ["O", 0.0019, 0.732, 0.6588], ["B", 0.3139, 0.4958, 0.7145], ["N", 0.1224, 0.9218, 0.6492], ["N", 0.2937, 0.494, 0.6723], ["B", 0.4276, 0.5044, 0.9436], ["N", 0.2368, 0.8187, 0.5181], ["N", 0.4841, 0.4997, 0.605], ["B", 0.2115, 0.8707, 0.6781], ["N", 0.373, 0.6143, 0.724], ["N", 0.9231, 0.3651, 0.8942], ["N", 0.6796, 0.2207, 0.6535], ["O", 0.0544, 0.2446, 0.7846], ["B", 0.4896, 0.1793, 0.6048], ["O", 0.1595, 0.3906, 0.5192]]}, "structure_after_r2scan": {"lattice_angstrom": [[11.361, 0.0, 0.0], [0.0, 11.361, 0.0], [0.0, 0.0, 34.697]], "sites_fractional": [["Ge", 0.9714, 0.9583, 0.4124], ["Ge", 0.2713, 0.2288, 0.3978], ["Ge", 0.0558, 0.4984, 0.4119], ["Ge", 0.2983, 0.8162, 0.4067], ["Ge", 0.4779, 0.9485, 0.4226], ["Ge", 0.7654, 0.2695, 0.4093], ["Ge", 0.4554, 0.4581, 0.4145], ["Ge", 0.7641, 0.7562, 0.4044], ["Ge", 0.134, 0.36, 0.3645], ["Ge", 0.3995, 0.0902, 0.3669], ["Ge", 0.1241, 0.8744, 0.3672], ["Ge", 0.3709, 0.6263, 0.3718], ["Ge", 0.615, 0.3728, 0.3704], ["Ge", 0.872, 0.1139, 0.3714], ["Ge", 0.6115, 0.8697, 0.3699], ["Ge", 0.8915, 0.6093, 0.3727], ["Ge", 0.9939, 0.2426, 0.3281], ["Ge", 0.2478, 0.0008, 0.3263], ["Ge", 0.9992, 0.7467, 0.3285], ["Ge", 0.2516, 0.5018, 0.328], ["Ge", 0.4981, 0.2433, 0.3281], ["Ge", 0.7441, 0.9955, 0.3295], ["Ge", 0.4982, 0.7412, 0.3277], ["Ge", 0.7501, 0.4973, 0.33], ["Ge", 0.125, 0.125, 0.2865], ["Ge", 0.375, 0.375, 0.2865], ["Ge", 0.125, 0.625, 0.2865], ["Ge", 0.375, 0.875, 0.2865], ["Ge", 0.625, 0.125, 0.2865], ["Ge", 0.875, 0.375, 0.2865], ["Ge", 0.625, 0.625, 0.2865], ["Ge", 0.875, 0.875, 0.2865], ["Ge", 0.0, 0.0, 0.2456], ["Ge", 0.25, 0.25, 0.2456], ["Ge", 0.0, 0.5, 0.2456], ["Ge", 0.25, 0.75, 0.2456], ["Ge", 0.5, 0.0, 0.2456], ["Ge", 0.75, 0.25, 0.2456], ["Ge", 0.5, 0.5, 0.2456], ["Ge", 0.75, 0.75, 0.2456], ["Ge", 0.125, 0.375, 0.2046], ["Ge", 0.375, 0.125, 0.2046], ["Ge", 0.125, 0.875, 0.2046], ["Ge", 0.375, 0.625, 0.2046], ["Ge", 0.625, 0.375, 0.2046], ["Ge", 0.875, 0.125, 0.2046], ["Ge", 0.625, 0.875, 0.2046], ["Ge", 0.875, 0.625, 0.2046], ["Ge", 0.0, 0.25, 0.1637], ["Ge", 0.25, 0.0, 0.1637], ["Ge", 0.0, 0.75, 0.1637], ["Ge", 0.25, 0.5, 0.1637], ["Ge", 0.5, 0.25, 0.1637], ["Ge", 0.75, 0.0, 0.1637], ["Ge", 0.5, 0.75, 0.1637], ["Ge", 0.75, 0.5, 0.1637], ["Ge", 0.125, 0.125, 0.1228], ["Ge", 0.375, 0.375, 0.1228], ["Ge", 0.125, 0.625, 0.1228], ["Ge", 0.375, 0.875, 0.1228], ["Ge", 0.625, 0.125, 0.1228], ["Ge", 0.875, 0.375, 0.1228], ["Ge", 0.625, 0.625, 0.1228], ["Ge", 0.875, 0.875, 0.1228], ["Ge", 0.0026, 0.9976, 0.0836], ["Ge", 0.249, 0.2476, 0.0784], ["Ge", 0.9983, 0.5056, 0.082], ["Ge", 0.258, 0.741, 0.085], ["Ge", 0.5053, 0.0143, 0.0796], ["Ge", 0.7461, 0.2541, 0.0866], ["Ge", 0.5014, 0.4968, 0.0815], ["Ge", 0.7553, 0.746, 0.081], ["Ge", 0.117, 0.3741, 0.042], ["Ge", 0.3382, 0.1479, 0.0184], ["Ge", 0.1309, 0.8643, 0.0477], ["Ge", 0.3755, 0.6188, 0.0413], ["Ge", 0.6216, 0.3642, 0.0408], ["Ge", 0.8703, 0.1275, 0.049], ["Ge", 0.6337, 0.8817, 0.0447], ["Ge", 0.8733, 0.6237, 0.0366], ["Ge", 0.9402, 0.292, 0.0126], ["Ge", 0.2648, 0.9505, 0.0024], ["Ge", 0.0405, 0.7276, 0.0038], ["Ge", 0.2347, 0.5015, 0.0018], ["Ge", 0.5476, 0.1724, 0.0179], ["Ge", 0.7276, 0.0369, 0.0073], ["Ge", 0.4918, 0.7724, 0.0082], ["Ge", 0.7908, 0.4481, 0.0042], ["B", 0.7265, 0.4961, 0.921], ["N", 0.0255, 0.307, 0.7017], ["B", 0.6451, 0.5108, 0.5307], ["N", 0.6042, 0.5313, 0.9329], ["O", 0.7803, 0.3517, 0.6274], ["B", 0.5271, 0.7235, 0.7976], ["N", 0.7846, 0.1003, 0.7004], ["B", 0.1641, 0.063, 0.4568], ["B", 0.9729, 0.5654, 0.8319], ["B", 0.3703, 0.07, 0.4918], ["N", 0.8612, 0.8486, 0.4338], ["N", 0.5518, 0.1265, 0.5738], ["B", 0.3251, 0.2646, 0.7284], ["B", 0.2279, 0.7782, 0.5607], ["O", 0.6059, 0.7796, 0.6994], ["N", 0.0653, 0.9231, 0.8997], ["B", 0.2158, 0.5043, 0.645], ["N", 0.0187, 0.087, 0.6992], ["B", 0.2923, 0.7146, 0.7226], ["B", 0.9527, 0.9061, 0.7933], ["B", 0.8981, 0.0466, 0.6966], ["B", 0.1338, 0.6778, 0.9463], ["B", 0.6124, 0.9711, 0.8761], ["O", 0.1658, 0.4904, 0.8649], ["B", 0.4418, 0.4753, 0.5673], ["N", 0.9879, 0.5113, 0.6913], ["N", 0.2266, 0.3169, 0.9081], ["B", 0.2287, 0.5461, 0.5776], ["B", 0.1965, 0.9371, 0.5122], ["N", 0.868, 0.9625, 0.4958], ["O", 0.4305, 0.5928, 0.9609], ["B", 0.5661, 0.8683, 0.6773], ["B", 0.0521, 0.2303, 0.8286], ["B", 0.4512, 0.5959, 0.6314], ["N", 0.8034, 0.4418, 0.9508], ["B", 0.6761, 0.1097, 0.573], ["B", 0.8641, 0.8019, 0.5914], ["N", 0.0775, 0.7885, 0.9551], ["B", 0.4884, 0.9906, 0.6477], ["B", 0.0605, 0.5317, 0.726], ["B", 0.6432, 0.7085, 0.4868], ["B", 0.858, 0.4329, 0.8704], ["N", 0.4986, 0.5003, 0.4636], ["N", 0.2318, 0.103, 0.8993], ["B", 0.3322, 0.7841, 0.788], ["B", 0.1813, 0.3771, 0.8735], ["N", 0.5689, 0.3998, 0.6681], ["N", 0.693, 0.038, 0.5389], ["B", 0.2048, 0.2159, 0.8841], ["O", 0.9732, 0.1633, 0.6111], ["B", 0.0805, 0.1819, 0.5889], ["O", 0.3527, 0.3817, 0.7327], ["B", 0.2676, 0.3932, 0.5249], ["O", 0.8002, 0.7437, 0.7162], ["B", 0.8795, 0.1431, 0.9484], ["N", 0.6969, 0.9855, 0.7923], ["O", 0.0107, 0.4519, 0.4575], ["B", 0.2863, 0.7598, 0.4893], ["B", 0.2822, 0.0115, 0.8789], ["B", 0.0254, 0.0023, 0.5574], ["B", 0.9786, 0.7057, 0.7645], ["B", 0.9202, 0.3805, 0.47], ["N", 0.9164, 0.0275, 0.79], ["B", 0.4635, 0.6265, 0.4696], ["B", 0.819, 0.8685, 0.4737], ["B", 0.0464, 0.3147, 0.5282], ["O", 0.2308, 0.6543, 0.5638], ["N", 0.4543, 0.8696, 0.656], ["N", 0.5452, 0.7176, 0.4625], ["N", 0.8282, 0.3522, 0.4443], ["B", 0.3676, 0.7751, 0.654], ["B", 0.5557, 0.0554, 0.5368], ["B", 0.5213, 0.3785, 0.8903], ["B", 0.7598, 0.7202, 0.529], ["B", 0.2707, 0.308, 0.9467], ["O", 0.4695, 0.2839, 0.6142], ["N", 0.5099, 0.6131, 0.7804], ["N", 0.185, 0.9856, 0.9574], ["B", 0.0053, 0.7291, 0.833], ["N", 0.1056, 0.0376, 0.5897], ["O", 0.3771, 0.6892, 0.6255], ["B", 0.5289, 0.2735, 0.824], ["N", 0.0006, 0.8563, 0.83], ["B", 0.6163, 0.2873, 0.6841], ["N", 0.9027, 0.0327, 0.5605], ["N", 0.9217, 0.2539, 0.9616], ["O", 0.5915, 0.719, 0.9713], ["O", 0.3824, 0.171, 0.4679], ["N", 0.0235, 0.6421, 0.8633], ["O", 0.1546, 0.2727, 0.6045], ["O", 0.1924, 0.5583, 0.4308], ["N", 0.4636, 0.0281, 0.5128], ["B", 0.5032, 0.3878, 0.631], ["B", 0.1357, 0.9328, 0.6137], ["B", 0.8462, 0.3957, 0.5383], ["B", 0.0846, 0.1942, 0.7042], ["N", 0.1525, 0.4574, 0.7385], ["B", 0.967, 0.838, 0.6558], ["B", 0.2443, 0.6422, 0.4522], ["O", 0.8983, 0.4143, 0.5735], ["B", 0.7901, 0.0549, 0.7847], ["N", 0.6699, 0.002, 0.9059], ["B", 0.5481, 0.6211, 0.9542], ["B", 0.1275, 0.3422, 0.725], ["B", 0.6942, 0.6989, 0.7051], ["O", 0.9028, 0.8628, 0.6206], ["B", 0.8761, 0.3473, 0.9358], ["O", 0.1407, 0.9078, 0.7168], ["B", 0.8856, 0.3843, 0.6111], ["O", 0.312, 0.4641, 0.5571], ["N", 0.8107, 0.1777, 0.7674], ["O", 0.4223, 0.1924, 0.7316], ["O", 0.1827, 0.6386, 0.9128], ["B", 0.1051, 0.3766, 0.6144], ["O", 0.6313, 0.7823, 0.7975], ["N", 0.9898, 0.3834, 0.6335], ["N", 0.6712, 0.6294, 0.5211], ["B", 0.437, 0.8845, 0.8416], ["N", 0.5585, 0.9233, 0.8448], ["N", 0.8643, 0.121, 0.908], ["B", 0.8133, 0.0067, 0.531], ["B", 0.7342, 0.2407, 0.627], ["O", 0.5153, 0.6039, 0.6641], ["N", 0.9798, 0.6513, 0.8013], ["N", 0.1653, 0.4938, 0.6086], ["B", 0.5286, 0.2292, 0.7492], ["B", 0.8807, 0.1158, 0.5903], ["N", 0.027, 0.6539, 0.731], ["N", 0.2695, 0.773, 0.7576], ["B", 0.5913, 0.5231, 0.6792], ["N", 0.7602, 0.4955, 0.8832], ["N", 0.1299, 0.6057, 0.9813], ["B", 0.9854, 0.6383, 0.6905], ["N", 0.7456, 0.7842, 0.4917], ["B", 0.9079, 0.2109, 0.8828], ["B", 0.681, 0.0858, 0.6741], ["O", 0.4331, 0.0813, 0.6303], ["B", 0.9918, 0.396, 0.6753], ["O", 0.964, 0.1793, 0.8502], ["B", 0.8762, 0.834, 0.7245], ["N", 0.2227, 0.7706, 0.4517], ["O", 0.6812, 0.5777, 0.7002], ["N", 0.5216, 0.3113, 0.8608], ["N", 0.1565, 0.2713, 0.8494], ["N", 0.9304, 0.35, 0.5107], ["B", 0.2276, 0.0958, 0.9422], ["N", 0.8122, 0.0408, 0.9632], ["N", 0.2477, 0.0224, 0.4858], ["N", 0.3397, 0.6427, 0.4822], ["N", 0.3165, 0.4164, 0.9642], ["N", 0.0732, 0.9551, 0.5233], ["B", 0.9309, 0.1516, 0.7807], ["N", 0.4226, 0.7897, 0.8139], ["N", 0.2694, 0.1936, 0.9661], ["N", 0.6057, 0.9889, 0.6674], ["N", 0.9311, 0.8261, 0.7624], ["N", 0.3588, 0.3339, 0.4264], ["N", 0.0487, 0.0043, 0.4556], ["N", 0.3575, 0.3628, 0.499], ["N", 0.5119, 0.4453, 0.9235], ["B", 0.363, 0.2861, 0.4653], ["N", 0.9207, 0.9108, 0.6926], ["N", 0.633, 0.2477, 0.7241], ["B", 0.0308, 0.903, 0.8657], ["B", 0.4271, 0.5907, 0.7559], ["N", 0.2753, 0.7684, 0.6842], ["N", 0.1997, 0.2359, 0.7209], ["N", 0.8246, 0.7479, 0.5619], ["O", 0.1751, 0.1497, 0.4296], ["N", 0.7656, 0.1559, 0.5976], ["N", 0.5161, 0.4724, 0.5348], ["B", 0.1069, 0.9019, 0.9371], ["N", 0.195, 0.8502, 0.5917], ["B", 0.7728, 0.0424, 0.9219], ["O", 0.0544, 0.2144, 0.5489], ["B", 0.1246, 0.5939, 0.8816], ["O", 0.3818, 0.8593, 0.9854], ["B", 0.4583, 0.4429, 0.4985], ["O", 0.9216, 0.4597, 0.8366], ["B", 0.6355, 0.8982, 0.8103], ["B", 0.9944, 0.9743, 0.4914], ["B", 0.0553, 0.9653, 0.6945], ["O", 0.7294, 0.4242, 0.5328], ["N", 0.3416, 0.9345, 0.8609], ["B", 0.7462, 0.1844, 0.7311], ["N", 0.5359, 0.236, 0.7895], ["O", 0.9737, 0.7146, 0.6613], ["B", 0.2782, 0.4763, 0.7192], ["N", 0.0994, 0.9035, 0.654], ["N", 0.2621, 0.4781, 0.6768], ["B", 0.4105, 0.4801, 0.9479], ["N", 0.2555, 0.827, 0.5227], ["N", 0.4676, 0.4926, 0.6078], ["B", 0.1829, 0.8533, 0.6848], ["N", 0.3385, 0.5938, 0.7294], ["N", 0.8957, 0.3326, 0.8951], ["N", 0.6548, 0.2022, 0.656], ["O", 0.0276, 0.2219, 0.7897], ["B", 0.4863, 0.1657, 0.6069], ["O", 0.1494, 0.381, 0.5226]]}, "definitions": "The barrier for holes is the channel's valence edge less the insulator's, and that for electrons is the insulator's conduction edge less the channel's. By our own rule, the glass's valence edge passes over one filled level for every 20 anions, which in oxides usually puts it 0.2 to 0.7 eV under the highest, and with nitrogen can put it further. Its conduction edge passes over up to as many empty levels that are spread over fewer than ten atoms.", "notes_on_the_results": {"why_null": "Most of this design's stacks have no gap, so charge can cross their interfaces and pin the line-up. The mean barriers are left null, as are those of each stack with no gap."}, "run_times": ["r²SCAN and HSE06 on the channel's crystal in our DFT code (8 atoms): 44 s on 16 vCPUs (Intel Xeon).", "melt, quench and vibrations of the glass with PET-MAD, 6 runs (150 atoms): 3,141 to 7,347 s each on 4 vCPUs (AMD EPYC).", "r²SCAN relaxation of the glass in our DFT code, 6 runs (150 atoms): 185 to 853 s each on 16 vCPUs (AMD EPYC, Intel Xeon).", "levels of the glass in our DFT code, once with HSE06 and twice with dielectric-dependent PBE0, 6 runs (150 atoms): 237 to 1,122 s each on 16 vCPUs (AMD EPYC, Intel Xeon).", "melt and quench of the insulator on the channel with PET-MAD, 10 runs (288 atoms): 902 to 2,020 s each on 16 vCPUs (AMD EPYC, Intel Xeon).", "r²SCAN relaxation of the stack in our DFT code, 10 runs (288 atoms): 310 to 717 s each on 16 vCPUs (AMD EPYC, Intel Xeon)."]}